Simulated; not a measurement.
{"formula": "K3CdB5O10", "space_group": "P2_1/c", "property": "the gap and the moments in a hybrid functional", "method": {"name": "a hybrid functional, starting from the crystal as relaxed in r²SCAN", "program": "dft", "settings": {"hybrid": "r2SCAN0"}, "run_in": "r²SCAN0", "as_run": ["The DFT code calculated the crystal as relaxed in r²SCAN, with no atom moved, in r²SCAN0, which has 25% exact exchange at every range, with the rest of exchange and correlation from r²SCAN."], "in_general": "Bands and any moments are made self-consistent in the hybrid from the ground state's magnetic order, with atoms held and without spin–orbit coupling. The less a crystal screens, the more exact exchange it needs. In our tests against 125 nonmagnetic solids' measured gaps, HSE06 was mostly nearer where PBE0 gave under 5 eV, which averaged 0.5 too wide. PBE0 was nearer above. Beyond 6.5 eV both fell short. The DFT code gives the levels and the moments, and our own scripts find the band edges among them."}, "notes": ["The DFT code calculated the crystal as relaxed in r²SCAN, with no atom moved, in r²SCAN0, which has 25% exact exchange at every range, with the rest of exchange and correlation from r²SCAN."], "structure": {"cell": {"a": 7.563, "b": 18.825, "c": 8.364, "beta": 120.75}, "sites": [["K", "4e", 0.1064, 0.0778, 0.132], ["K", "4e", 0.1334, 0.0636, 0.6959], ["K", "4e", 0.3076, 0.7471, 0.0735], ["Cd", "4e", 0.4113, 0.5891, 0.3638], ["B", "4e", 0.0251, 0.1858, 0.3461], ["B", "4e", 0.2748, 0.2178, -0.0123], ["B", "4e", 0.3558, 0.5718, 0.9839], ["B", "4e", 0.3765, 0.565, 0.7007], ["B", "4e", 0.4003, 0.1544, 0.5513], ["O", "4e", 0.07, 0.2415, 0.8836], ["O", "4e", 0.1619, 0.6667, 0.2866], ["O", "4e", 0.1802, 0.1372, 0.4466], ["O", "4e", 0.2748, 0.5462, 0.0815], ["O", "4e", 0.2811, 0.5457, 0.8017], ["O", "4e", 0.3275, 0.5279, 0.5452], ["O", "4e", 0.3057, 0.1477, 0.0033], ["O", "4e", 0.4298, 0.2319, 0.5656], ["O", "4e", 0.5024, 0.6246, 0.0487], ["O", "4e", 0.5067, 0.6226, 0.7608]], "relaxed_in": "r²SCAN", "starting_structure": "a measured one from the Crystallography Open Database"}, "values": {"band_gap_by_r²SCAN0_in_eV": 6.72}, "notes_on_the_results": {"notes": ["Band gap (r²SCAN0): 6.72 eV, indirect, from a point near k = (0.33, 0, −0.4) to Γ. The least direct gap is 6.78 eV, at Γ. r²SCAN's own gap is 4.50 eV, and its least direct gap is 4.56 eV. Here k is in the reciprocal axes of the conventional cell."]}, "run_times": {"this_calculation": ["r²SCAN0 single point with band energies (76 atoms, 6 k-points, bands at 7 k-points): 1.9 min on 32 vCPUs (AMD EPYC)."]}}